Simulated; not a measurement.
{"formula": "Zr2SbSe2", "space_group": "R-3m", "property": "relaxed structure and formation energy", "method": {"name": "r²SCAN+rVV10", "program": "dft", "known_error": "On layered crystals in our tests, it missed measured formation enthalpies by 0.08 eV per atom and volumes by 1.9% on average. Its competing phases and elements may have used any of our builds. Put on one zero, their energies agreed within 0.13 meV per atom in nine of ten, but about one magnetic run in fifty ended in another state."}, "notes": ["The values with spin–orbit coupling rest on a further run, with no atom moved. All the others leave it out.", "The hull is built from a list of measured and predicted phases of these elements, in the same method. Most of those were relaxed by a learned potential and then loosely by DFT, which in a few left the potential's cell as it was.", "In our tests the cohesive energies of 22 transition metals missed by 0.4 eV per atom on average, and a compound carries its elements' errors in proportion.", "The states at the Fermi level are averaged over about 0.1 eV.", "Our list of phases has no other structure of this formula, so none was compared."], "values": {"formation_energy_eV_per_atom": -1.178, "energy_above_hull_meV_per_atom": 140, "cohesive_energy_eV_per_atom": 5.21, "band_gap_eV": 0.0, "states_at_fermi_level_per_eV_per_atom": 0.54, "unenhanced_sommerfeld_coefficient_mJ_per_K2_per_mol_of_atoms": 1.27, "density_g_per_cm3": 6.03, "volume_Å3_per_atom": 25.46, "magnetic_order": "none", "formation_energy_with_spin_orbit_eV_per_atom": -1.179, "band_gap_with_spin_orbit_eV": 0.0, "states_at_fermi_level_with_spin_orbit_per_eV_per_atom": 0.54, "dimensions_of_bonding": 2, "is_polar": false, "nearest_neighbours_Å": {"Zr–Se": 2.7, "Zr–Sb": 2.91}, "neighbours": {"Zr": "3 Se at 2.70 Å and 3 Sb at 2.91 Å", "Sb": "6 Zr at 2.91 Å [octahedron, angles 84 to 96°]", "Se": "3 Zr at 2.70 Å"}, "shortest_distances_of_other_pairs_Å": {"Zr–Zr": 3.9, "Sb–Sb": 3.9}, "lowest_mixture_of_other_formulas": [{"formula": "Zr2Se3", "space_group": "Cc", "share_of_atoms": 0.5, "formation_energy_eV_per_atom": -1.602, "structure_is_by_analogy": true}, {"formula": "ZrSb2", "space_group": "Pnnm", "share_of_atoms": 0.3, "formation_energy_eV_per_atom": -0.661, "structure_is_from": "the Materials Project"}, {"formula": "ZrSe", "space_group": "P-6m2", "share_of_atoms": 0.2, "formation_energy_eV_per_atom": -1.592, "structure_is_from": "the Materials Project"}], "energy_above_that_mixture_meV_per_atom": 140}, "structure": {"cell": {"a": 3.904, "c": 28.926}, "sites": [["Zr", "6c", 0, 0, 0.3968], ["Sb", "3a", 0, 0, 0], ["Se", "6c", 0, 0, 0.2187]], "relaxed_in": "r²SCAN+rVV10", "before_relaxation": {"source": "a guess, made by putting other elements into a structure that a learned potential had relaxed, and scaling its cell", "space_group": "R-3m", "cell": {"a": 3.883, "c": 29.821}, "sites": [["Zr", "6c", 0, 0, 0.3887], ["Sb", "3a", 0, 0, 0], ["Se", "6c", 0, 0, 0.2235]]}}, "notes_on_the_results": {"notes": ["DFT reaches this structure both by itself and after a learned potential has taken the relaxation's first steps. No distortion of lower symmetry was looked for, except any that an order of spins or orbitals brings, so the crystal may be unstable against one.", "Through its 3 Se, Zr shares corners with 6 Zr (Zr–Se–Zr 93°). That count leaves out Sb.", "The strongest bonds, judged by their lengths, form layers, and the shortest contact between those is Se–Se at 3.76 Å.", "The formation energy is relative to ω-Zr (lower in r²SCAN+rVV10 than its usual form), rhombohedral Sb and trigonal Se.", "No lower state came from starting with parallel or opposed spins."]}, "run_times": {"relaxation_and_ground_state": ["The learned potential PET-MAD, first guess at the structure, which DFT may not use (5 atoms): 13 s on 4 vCPUs (AMD EPYC).", "r²SCAN+rVV10 single point, 8 runs (5 atoms): from 5 s (338 k-points, light settings) to 11 s (338 k-points, spin-polarised, light settings) on 4 vCPUs (AMD EPYC), summing to 63 s.", "r²SCAN+rVV10 single point, 4 runs (10 atoms, spin-polarised, light settings): from 5 s to 10 s (both of those: 196 k-points) on 16 vCPUs (AMD EPYC), summing to 31 s.", "r²SCAN+rVV10 relaxation, 2 runs (5 atoms): 9 s (432 k-points, 8 steps) and 11 s (784 k-points, 5 steps) on 16 vCPUs (AMD EPYC).", "r²SCAN+rVV10 relaxation, 2 runs (5 atoms, 121 k-points): 8 s (5 steps) and 10 s (6 steps) on 4 vCPUs (AMD EPYC).", "r²SCAN+rVV10 single point with band energies (5 atoms, 432 k-points, bands at 208 k-points): 7 s on 16 vCPUs (AMD EPYC).", "r²SCAN+rVV10 single point with density of states (5 atoms, 169 k-points, 1,352-point k-mesh for the density of states): 9 s on 4 vCPUs (AMD EPYC).", "r²SCAN+rVV10+SOC single point with density of states (5 atoms, 169 k-points, 1,352-point k-mesh for the density of states): 11 s on 16 vCPUs (AMD EPYC).", "Together these used 25 vCPU-minutes."]}}